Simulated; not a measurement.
{"formula": "BeCN2", "space_group": "I-42d", "property": "large polarons", "method": {"name": "r²SCAN, by Fröhlich's model and Feynman's solution of it, from the band masses, the Born charges and the vibrations at Γ", "program": "dft", "known_error": "In our tests on six simple semiconductors and halides, the electrons' coupling lay within 20% of the value that follows from measurements in five (listed by Devreese, arXiv:cond-mat/0004497) and was half of it in CuCl (whose measured phonon we took from memory), and holes, edges of d or f bands and compounds of Pb, Bi or Po weren't tested."}, "notes": ["Masses are in electron masses, at the polar phonons' energy from each band edge, and α is the Fröhlich coupling. The model leaves out short-range forces, which can trap a carrier whatever its α.", "Here k is in the reciprocal vectors of the cell that is given.", "The remaining notes are on the crystal's structure and ground state.", "The gap in r²SCAN is typically 20 to 30% too narrow, by our tests."], "caution": "Some of these results are doubtful; see the notes after them.", "structure": {"cell": {"a": 7.723, "c": 5.052}, "sites": [["Be", "8d", 0.0525, 0.25, 0.125], ["C", "8d", 0.5624, 0.25, 0.125], ["N", "16e", 0.0708, 0.6977, 0.3977]], "relaxed_in": "r²SCAN", "starting_structure": "a guess, made by putting other elements into another crystal's structure, and relaxing or resizing it with learned potentials"}, "values": {"electron_frohlich_coupling": 1.51, "electron_polaron_binding_meV": 171, "electron_polaron_mass_m_e": 1.2, "hole_frohlich_coupling": 2.41, "hole_polaron_binding_meV": 271, "hole_polaron_mass_m_e": 3.4, "mean_longitudinal_polar_phonon_meV": 112}, "ground_state": {"method": "r²SCAN", "program": "dft", "energy_above_hull_meV_per_atom": 61, "magnetic_order": "none"}, "notes_on_the_results": {"notes": ["ε∞ is 3.51 and ε₀ is 6.51, and 1/ε∞ − 1/ε₀, as a mean over directions, is 0.134. The longitudinal polar modes that screen most lie between 72 and 273 meV. One mean stands for them only roughly.", "Electrons, at a point near k = (0, 0, 0.32): the conductivity mass is 0.94, and α uses ⟨√m⟩² = 0.97. Summed over the polar modes, α is 1.51, and with a mean phonon of 111 meV the length √(ħ/2mω) is 5.9 Å. That is only a few atomic spacings, so the model's values are rough. The polaron is bound by 171 meV, and its mass is 1.2.", "Holes, at a point near k = (0, 0, 0.4): the conductivity mass is 1.8, and α uses ⟨√m⟩² = 2.3. Summed over the polar modes, α is 2.41, and with a mean phonon of 109 meV the length √(ħ/2mω) is 3.9 Å. The polaron is bound by 271 meV, and its mass is 3.4. With the band's anisotropy, the coupling is taken to add to the polaron's mass as α = 2.99 would in a round band. By direction and band, the masses run from about 0.68 to 5.2 or more, so one mass stands for them only roughly. So heavy a carrier, with so short a length, may really be a small polaron, which this model doesn't describe.", "The remaining notes are on the crystal's structure and ground state.", "The crystal lies 61 meV per atom above another structure of this formula, one from our own calculations in space group Cmc2_1."]}, "run_times": {"this_property": ["r²SCAN DFPT Γ-point phonons, permittivity and Born charges with their ground state (16 atoms, 81 k-points): 1.9 min on 16 vCPUs (Intel Xeon).", "r²SCAN single point with band energies, 3 runs (16 atoms, 81 k-points): from 8 s (bands at 11 k-points) to 16 s (bands at 49 k-points) on 4 vCPUs (Intel Xeon), summing to 40 s.", "Together these used 33 vCPU-minutes."]}}